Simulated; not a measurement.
{"formula": "LiAlO2", "space_group": "I4_1/amd", "property": "electronic permittivity and Born charges", "method": {"name": "HSE06 perturbation theory, with the ions held, on the structure from r²SCAN", "program": "dft", "known_error": "In our tests of HSE06 on 19 crystals without moments, the electronic permittivity was typically 2% from the measured one, and at worst 35% too low."}, "notes": ["The indices and the reflectance, at normal incidence, hold well below the gap and above the vibrations, and the polarisability is by Clausius and Mossotti's relation. A single permittivity is a mean over directions, and the single index and the reflectance follow from the mean electronic permittivity. The principal indices are listed lowest first, and the birefringence is their spread.", "Tensors have x along a and y in the plane of a and b, and a Born tensor is that of the atom at its site's listed position, with a row for each direction of the field.", "The structure's stability wasn't tested in HSE06.", "The remaining notes are on the crystal's structure and ground state.", "The gap in r²SCAN is typically 20 to 30% too narrow, by our tests."], "values": {"electronic_permittivity": 2.99, "refractive_index": 1.73, "principal_refractive_indices": [1.725, 1.725, 1.734], "birefringence": 0.009, "reflectance_below_the_gap": 0.071, "electronic_polarisability_Å3_per_formula_unit": 2.95, "electronic_permittivity_tensor": [[2.98, 0, 0], [0, 2.98, 0], [0, 0, 3.01]], "born_charges_e": [{"site": "Li", "mean": 1.04, "tensor": [[1.02, 0, 0], [0, 1.02, 0], [0, 0, 1.07]]}, {"site": "Al", "mean": 2.96, "tensor": [[3.01, 0, 0], [0, 3.01, 0], [0, 0, 2.86]]}, {"site": "O", "mean": -2.0, "tensor": [[-2.41, 0, 0], [0, -1.62, 0], [0, 0, -1.97]]}]}, "measured": ["Measured on LiAlO2 (phase not stated): refractive index 1.624 (at 589 nm, in the basal plane).", "Measured on LiAlO2 (orthorhombic, Pna21): refractive index 1.604 (at 589 nm, least principal value).", "Measured on LiAlO2 (phase not stated): refractive index 1.6038 (at 589 nm, least principal value)."], "structure": {"origin_choice": 2, "cell": {"a": 3.866, "c": 8.303}, "sites": [["Li", "4a", 0, 0.75, 0.125], ["Al", "4b", 0, 0.25, 0.375], ["O", "8e", 0, 0.25, 0.1488]], "relaxed_in": "r²SCAN", "starting_structure": "a calculated one from the Open Quantum Materials Database"}, "ground_state": {"method": "r²SCAN", "program": "dft", "energy_above_hull_meV_per_atom": 32, "magnetic_order": "none"}, "notes_on_the_results": {"notes": ["The remaining notes are on the crystal's structure and ground state.", "The crystal lies 32 meV per atom above another structure of this formula, a measured one (COD 9009880) in space group R-3m."]}, "run_times": {"this_property": ["HSE06 single point (8 atoms, 36 k-points): 3 s on 16 vCPUs (Intel Xeon).", "HSE06 DFPT permittivity and Born charges with their ground state (8 atoms, 36 k-points, further k-points of its own for the field's response): 19 s on 16 vCPUs (Intel Xeon).", "Together these used 5.9 vCPU-minutes."]}}